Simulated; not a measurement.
{"material": "amorphous SiO₂/largely crystalline HfO₂ with an oxide layer of B, at 3.6×10¹⁴ cations/cm²", "family": "thinner and thicker dipole layers between amorphous silica and largely crystalline hafnia", "design": {"dopant": "B", "codopant": null, "share": 50, "cations": 4}, "added_cations_1e14_per_cm2": {"B": 3.63}, "method": "Learned potentials made this structure. NEP89 quenched the two films, and PET-MAD relaxed them, and then, with every mass set to 25 u, melted the middle of the stack at 5000 K, held it at 3200 K for 4.5 ps, cooled it to 1400 K in 9 ps and then to 100 K, and relaxed it. r²SCAN at 500 eV (PAW, Γ point, dipole correction) then relaxed it for up to 12 steps, towards 0.12 eV/Å. Atoms tagged 0 stayed where the potentials put them, and those tagged 2 moved as one body. The undoped stacks' and crystalline oxides' values were calculated beforehand in the DFT code, with the same PAW files. A threshold shift is the vacuum step of a blank, which is the same stack with a layer of HfO₂, less this stack's. The blank's layer has as many cations as this one. What HSE06 adds to the blank is taken from a blank with eight. No cell was tested for whether bonds still join the silica to the hafnia.", "check_against_measurements": "At this dose the method failed its check. With La, Al and Y, mean shifts from the blank were 0.165 V off, where predicting no shift gives 0.166, though the three came out in the measured order. From the stack with no layer, which wasn't the check's zero, they were 0.05 V off. The measured values were interpolated or scaled from other doses, and the other elements and quantities are unchecked at this one. No measured shift was compared for B.", "limits": "There is no silicon channel, gate metal or fixed charge, and the layer was put at the interface by hand. The potentials have no explicit long-range electrostatics. PET-MAD's energies favour large dipoles more than r²SCAN's do, so it probably exaggerates differences between layers. The slab's free faces can set its gap. The melt's height is fixed by an assumed volume for each oxide, which the added thickness mostly repeats.", "note": "This is one small glass. Its step scatters from glass to glass by 0.6 to 1.2 V, depending on the layer, so only the mean of many is a prediction. A state's shares are as the DFT code divides it among the atoms, and another division would give other shares.", "zero_of_the_shifts": "The blank only adds HfO₂ to HfO₂, which should shift nothing, yet its vacuum step lies 0.21 ± 0.05 V from that of the stack with no layer, for an unknown cause. So the zero of these shifts is unsure by about that much, and those from the blank were mostly more negative than the measured ones. This layer's mean shift is negative from the blank and positive from the stack with no layer, so the calculation doesn't show which way it moves a threshold.", "threshold_shift_of_all_cells_V": {"mean": -0.098, "standard_error": 0.08, "cells": 127, "mean_from_the_stack_with_no_layer": 0.111}, "r2SCAN": {"vacuum_step_hafnia_less_silica_eV": -2.391, "slab_gap_eV": 3.711, "highest_filled_state_shares": {"O": 0.96, "Si": 0.04, "Hf": 0.0, "B": 0.0}, "lowest_empty_state_shares": {"O": 0.39, "Si": 0.0, "Hf": 0.61, "B": 0.0}, "threshold_shift_V": 0.435, "largest_force_left_eV_per_angstrom": 0.108, "dopants": {"B": {"effective_coordination_number": 3.21, "oxygen_bond_angstrom": 1.401, "share_of_its_oxygens_on_Si": 0.08, "share_of_its_oxygens_on_Hf": 0.83}}, "Si_O_Si_bridges": 44, "oxygens_on_one_Si": 8, "O_O_bonds": 0}, "structure_from_the_learned_potentials": {"cell_angstrom": [10.5, 10.5, 27.0], "elements": "O O O O O Si O Si O O O O Si O Si O Si O Si O O O O Si O Si Si Si O Si O O O Si O Si Si O Si Si O O Si O O Si O Si O O O O O O O Si Si O O O O Si O O O O O O Si O O Si O O O O Hf O Hf Hf Hf Hf O O O O O O O Hf O O O O O O Hf O Hf Hf O O O O O O Hf O O O O Hf O Hf O O O Hf O Hf O O O O Hf O O O O O Hf Hf Hf O O Hf Hf O O Hf O Hf Hf Hf O O B B O B O B O O", "tags": "1110100010101001100111111110100100011111110100100011001110100000010000101121112222212122212111212212111121221121212122222211221222121111121121121111111111", "positions_angstrom": [[4.149, 6.394, 11.109], [0.82, 10.284, 10.871], [2.608, 7.859, 9.83], [7.817, 4.798, 7.812], [8.547, 6.19, 12.027], [1.522, 1.25, 6.061], [5.402, 3.393, 7.555], [4.64, 0.647, 6.192], [9.038, 3.602, 13.28], [2.52, 8.545, 5.241], [4.194, 4.352, 9.607], [1.077, 5.396, 6.542], [5.037, 10.228, 9.12], [9.558, 6.74, 7.773], [8.636, 4.002, 6.656], [9.12, 1.111, 8.891], [5.44, 8.257, 13.053], [3.071, 0.876, 5.947], [10.462, 2.067, 8.415], [5.921, 9.654, 13.714], [10.388, 7.67, 10.877], [7.534, 6.672, 9.627], [4.517, 1.818, 13.525], [9.998, 6.117, 11.292], [0.496, 5.397, 12.348], [10.207, 9.201, 11.425], [3.991, 7.941, 10.723], [1.106, 8.886, 5.958], [6.284, 5.044, 11.251], [4.436, 5.568, 5.56], [0.708, 10.421, 5.498], [0.67, 2.351, 9.86], [4.964, 9.688, 5.559], [10.241, 6.297, 6.354], [1.336, 2.779, 5.456], [8.764, 2.158, 12.61], [4.682, 4.893, 11.047], [8.029, 1.907, 11.172], [3.304, 2.649, 12.817], [8.094, 0.65, 10.113], [4.075, 8.63, 12.2], [9.705, 5.289, 9.881], [2.011, 4.146, 6.088], [10.354, 1.728, 12.319], [1.316, 8.785, 7.585], [4.153, 4.334, 8.04], [2.464, 1.736, 11.73], [5.995, 3.208, 6.031], [0.04, 7.7, 5.576], [4.352, 5.691, 7.181], [8.776, 9.859, 10.914], [10.437, 9.044, 13.036], [7.597, 3.036, 5.925], [9.241, 5.176, 5.686], [3.315, 10.191, 9.137], [0.979, 1.392, 11.169], [7.177, 6.415, 11.219], [9.753, 3.099, 7.397], [5.138, 8.7, 9.787], [5.626, 4.54, 5.166], [3.855, 8.33, 7.48], [4.02, 8.399, 5.85], [4.667, 7.1, 5.114], [5.421, 1.825, 5.427], [1.115, 1.322, 7.606], [6.517, 0.309, 9.71], [2.792, 3.655, 7.441], [5.012, 0.698, 7.777], [2.661, 8.774, 8.502], [3.067, 4.83, 5.046], [4.051, 3.903, 12.108], [8.626, 5.834, 8.742], [6.468, 7.672, 11.937], [5.634, 0.74, 18.335], [2.117, 2.152, 21.953], [0.048, 1.842, 14.987], [3.858, 9.844, 17.622], [3.814, 5.894, 16.299], [7.366, 8.55, 21.526], [2.115, 5.963, 20.43], [0.366, 8.551, 21.528], [0.366, 3.299, 21.528], [7.367, 7.077, 20.138], [8.755, 3.284, 17.217], [0.366, 9.801, 19.943], [2.17, 1.18, 15.978], [0.367, 1.828, 20.138], [5.617, 7.405, 21.952], [0.367, 4.551, 19.945], [5.531, 7.212, 16.216], [9.114, 9.844, 21.899], [3.851, 8.562, 16.034], [0.346, 7.445, 16.984], [5.355, 7.19, 14.265], [9.115, 2.152, 21.952], [5.738, 3.04, 17.458], [3.867, 8.55, 21.529], [7.365, 1.827, 20.138], [6.016, 0.904, 14.43], [5.615, 5.963, 20.43], [9.56, 7.51, 14.618], [2.021, 5.479, 18.176], [5.581, 5.666, 18.289], [7.283, 8.318, 16.162], [2.116, 7.403, 21.954], [9.148, 0.442, 18.283], [5.615, 0.714, 20.427], [9.116, 7.403, 21.953], [5.51, 8.654, 17.906], [2.966, 2.866, 17.503], [3.864, 4.549, 19.947], [0.294, 9.284, 17.92], [7.366, 9.8, 19.942], [2.241, 7.284, 16.243], [3.864, 9.8, 19.944], [2.164, 3.297, 13.768], [2.114, 9.845, 21.902], [2.115, 0.714, 20.428], [0.366, 7.078, 20.139], [9.116, 0.715, 20.427], [5.616, 2.154, 21.952], [5.615, 4.595, 21.904], [8.922, 8.439, 18.0], [9.097, 5.614, 18.194], [7.366, 3.299, 21.528], [3.866, 1.827, 20.139], [7.794, 1.441, 13.715], [3.866, 7.076, 20.142], [7.364, 4.55, 19.945], [2.113, 4.594, 21.905], [7.274, 4.506, 17.813], [9.116, 5.964, 20.429], [7.31, 9.652, 17.743], [0.189, 10.379, 16.186], [7.222, 5.752, 16.264], [9.217, 1.502, 16.543], [3.836, 4.54, 17.822], [9.115, 4.593, 21.901], [2.202, 0.67, 18.281], [0.37, 4.08, 13.865], [5.616, 9.845, 21.901], [0.265, 4.391, 17.676], [8.886, 7.058, 16.386], [3.866, 3.299, 21.529], [2.253, 8.606, 17.907], [4.871, 1.041, 16.248], [5.433, 1.687, 17.316], [2.017, 1.821, 17.331], [0.294, 4.908, 15.753], [0.912, 0.945, 15.566], [0.649, 2.416, 17.492], [0.148, 8.12, 14.047], [7.455, 0.585, 16.247], [1.413, 7.84, 14.542]]}, "structure_after_r2SCAN": {"cell_angstrom": [10.5, 10.5, 27.0], "elements": "O O O O O Si O Si O O O O Si O Si O Si O Si O O O O Si O Si Si Si O Si O O O Si O Si Si O Si Si O O Si O O Si O Si O O O O O O O Si Si O O O O Si O O O O O O Si O O Si O O O O Hf O Hf Hf Hf Hf O O O O O O O Hf O O O O O O Hf O Hf Hf O O O O O O Hf O O O O Hf O Hf O O O Hf O Hf O O O O Hf O O O O O Hf Hf Hf O O Hf Hf O O Hf O Hf Hf Hf O O B B O B O B O O", "tags": "1110100010101001100111111110100100011111110100100011001110100000010000101121112222212122212111212212111121221121212122222211221222121111121121121111111111", "positions_angstrom": [[4.182, 6.478, 11.121], [0.786, 10.304, 10.739], [2.595, 7.844, 9.806], [7.817, 4.798, 7.812], [8.583, 6.289, 11.984], [1.522, 1.25, 6.061], [5.402, 3.393, 7.555], [4.64, 0.647, 6.192], [9.06, 3.729, 13.008], [2.52, 8.545, 5.241], [4.233, 4.422, 9.6], [1.077, 5.396, 6.542], [5.018, 10.231, 9.101], [9.558, 6.74, 7.773], [8.636, 4.002, 6.656], [9.08, 1.188, 8.917], [5.4, 8.397, 12.926], [3.071, 0.876, 5.947], [10.462, 2.067, 8.415], [5.939, 9.801, 13.538], [10.398, 7.712, 10.758], [7.533, 6.683, 9.613], [4.48, 1.919, 13.291], [10.014, 6.177, 11.214], [0.553, 5.503, 12.251], [10.139, 9.24, 11.259], [3.99, 7.99, 10.652], [1.106, 8.886, 5.958], [6.29, 5.105, 11.298], [4.436, 5.568, 5.56], [0.708, 10.421, 5.498], [0.654, 2.408, 9.841], [4.964, 9.688, 5.559], [10.241, 6.297, 6.354], [1.336, 2.779, 5.456], [8.765, 2.212, 12.574], [4.694, 4.978, 11.036], [7.895, 1.826, 11.256], [3.221, 2.752, 12.704], [8.025, 0.669, 10.08], [4.058, 8.79, 12.065], [9.7, 5.277, 9.864], [2.011, 4.146, 6.088], [10.278, 1.648, 12.228], [1.316, 8.785, 7.585], [4.153, 4.334, 8.04], [2.395, 1.783, 11.675], [5.995, 3.208, 6.031], [0.04, 7.7, 5.576], [4.352, 5.691, 7.181], [8.708, 9.827, 10.732], [10.182, 9.184, 12.878], [7.597, 3.036, 5.925], [9.241, 5.176, 5.686], [3.309, 10.187, 9.155], [0.934, 1.394, 11.1], [7.188, 6.476, 11.208], [9.753, 3.099, 7.397], [5.156, 8.687, 9.703], [5.626, 4.54, 5.166], [3.855, 8.33, 7.48], [4.02, 8.399, 5.85], [4.667, 7.1, 5.114], [5.421, 1.825, 5.427], [1.115, 1.322, 7.606], [6.452, 0.347, 9.712], [2.792, 3.655, 7.441], [5.012, 0.698, 7.777], [2.661, 8.774, 8.502], [3.067, 4.83, 5.046], [3.952, 4.034, 12.063], [8.626, 5.834, 8.742], [6.481, 7.747, 11.906], [5.159, 1.021, 18.057], [1.676, 2.429, 21.665], [-0.114, 2.135, 14.734], [3.398, 10.096, 17.295], [3.414, 6.06, 16.029], [6.926, 8.827, 21.238], [1.674, 6.241, 20.143], [-0.075, 8.828, 21.241], [-0.074, 3.576, 21.24], [6.926, 7.354, 19.85], [8.375, 3.534, 16.824], [-0.075, 10.078, 19.656], [1.861, 1.268, 15.799], [-0.074, 2.105, 19.85], [5.176, 7.682, 21.664], [-0.074, 4.828, 19.658], [5.093, 7.424, 16.073], [8.673, 10.121, 21.612], [3.416, 8.712, 15.807], [-0.107, 7.701, 16.785], [5.128, 7.374, 14.129], [8.674, 2.429, 21.664], [5.296, 3.29, 17.149], [3.426, 8.827, 21.241], [6.924, 2.104, 19.85], [5.908, 1.041, 14.263], [5.174, 6.24, 20.142], [9.151, 7.752, 14.448], [1.625, 5.763, 17.915], [5.173, 5.925, 17.996], [6.846, 8.558, 15.992], [1.675, 7.68, 21.666], [8.736, 0.723, 17.952], [5.174, 0.991, 20.14], [8.675, 7.68, 21.666], [5.05, 8.938, 17.675], [2.497, 3.107, 17.26], [3.423, 4.826, 19.659], [-0.146, 9.567, 17.645], [6.925, 10.078, 19.654], [1.788, 7.402, 16.09], [3.423, 10.077, 19.657], [2.123, 3.381, 13.709], [1.673, 10.122, 21.614], [1.674, 0.992, 20.141], [-0.075, 7.355, 19.851], [8.675, 0.992, 20.139], [5.175, 2.431, 21.665], [5.174, 4.872, 21.616], [8.496, 8.699, 17.811], [8.689, 5.823, 17.916], [6.925, 3.576, 21.241], [3.425, 2.104, 19.851], [7.876, 1.657, 13.889], [3.425, 7.353, 19.854], [6.923, 4.828, 19.657], [1.672, 4.871, 21.617], [6.882, 4.71, 17.508], [8.675, 6.241, 20.142], [6.882, 9.906, 17.528], [-0.225, 10.611, 15.843], [6.832, 5.973, 16.019], [8.82, 1.744, 16.098], [3.443, 4.746, 17.538], [8.674, 4.87, 21.614], [1.742, 0.917, 18.053], [0.345, 4.205, 13.748], [5.176, 10.122, 21.614], [-0.121, 4.585, 17.431], [8.442, 7.322, 16.198], [3.425, 3.576, 21.242], [1.803, 8.873, 17.647], [4.524, 1.263, 15.915], [5.013, 1.926, 17.003], [1.585, 2.034, 17.101], [0.199, 5.15, 15.565], [0.612, 1.132, 15.31], [0.217, 2.606, 17.194], [-0.209, 8.264, 13.89], [7.015, 0.827, 16.077], [1.03, 7.906, 14.369]]}, "run_times": ["melt and quench of 2 cells with the learned potential PET-MAD, 64 runs (154 atoms): 2,157 to 5,452 s each on 4 vCPUs (AMD EPYC, Intel Xeon).", "r²SCAN relaxation, 128 runs (154 atoms): 102 to 802 s each on 16 vCPUs (AMD EPYC, Intel Xeon).", "HSE06 single point, 4 runs (154 atoms): 323 to 417 s each on 16 vCPUs (AMD EPYC)."]}